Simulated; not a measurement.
{"formula": "C11H19NO8", "space_group": "P2_1", "property": "effective masses", "method": {"name": "r²SCAN+rVV10 without spin–orbit coupling or phonons, as the bare bands' conductivity masses, averaged over each edge's carriers at 300 K", "program": "The DFT code and BoltzTraP2 26.3.1"}, "notes": ["A carrier's mass is the harmonic mean over directions.", "The distance to the next band is the least at one k-point, among the states within 0.1 eV of the edge.", "A density-of-states mass gives the effective density of states at 300 K, and can lie under the conductivity mass where a band isn't parabolic.", "Values are capped at 50 mₑ. A heavier mass is only rough, and the interpolation's noise can make it far too light.", "Coordinates of k are in the reciprocal axes of the conventional cell.", "The remaining notes are on the crystal's structure and ground state.", "In a crystal of molecules, the gap in r²SCAN+rVV10 was typically 35 to 45% narrower than by G₀W₀ in our tests."], "caution": "Some of these results are doubtful; see the notes after them.", "structure": {"cell": {"a": 7.236, "b": 8.884, "c": 10.034, "beta": 95.68}, "sites": [["C", "2a", 0.006, 0, 0.218], ["C", "2a", 0.0373, 0.4274, 0.3498], ["C", "2a", 0.0516, 0.8884, 0.135], ["C", "2a", 0.1179, 0.3456, 0.9542], ["C", "2a", 0.183, 0.5437, 0.8236], ["C", "2a", 0.1901, 0.1898, 0.9163], ["C", "2a", 0.2, 0.6445, 0.4508], ["C", "2a", 0.2874, 0.3856, 0.5224], ["C", "2a", 0.3535, 0.4781, 0.299], ["C", "2a", 0.3725, 0.1464, 0.9946], ["C", "2a", 0.4703, 0.4241, 0.6042], ["H", "2a", 0.0125, 0.9979, 0.7345], ["H", "2a", 0.0522, 0.3105, 0.3208], ["H", "2a", 0.0582, 0.9379, 0.5734], ["H", "2a", 0.0817, 0.1093, 0.9376], ["H", "2a", 0.0986, 0.3471, 0.061], ["H", "2a", 0.1061, 0.6435, 0.5289], ["H", "2a", 0.141, 0.7081, 0.3641], ["H", "2a", 0.1771, 0.3845, 0.5891], ["H", "2a", 0.2284, 0.0396, 0.3466], ["H", "2a", 0.2994, 0.2717, 0.4828], ["H", "2a", 0.3108, 0.8408, 0.1954], ["H", "2a", 0.2984, 0.5513, 0.2174], ["H", "2a", 0.3222, 0.2383, 0.7598], ["H", "2a", 0.3348, 0.6878, 0.4891], ["H", "2a", 0.3585, 0.3622, 0.2639], ["H", "2a", 0.4077, 0.0326, 0.9626], ["H", "2a", 0.4892, 0.5174, 0.3404], ["H", "2a", 0.4836, 0.1423, 0.1766], ["H", "2a", 0.4816, 0.2233, 0.9675], ["O", "2a", 0.0938, 0.0662, 0.3268], ["O", "2a", 0.2044, 0.8085, 0.1286], ["O", "2a", 0.2103, 0.1819, 0.7782], ["O", "2a", 0.2537, 0.4579, 0.9289], ["O", "2a", 0.2758, 0.641, 0.7754], ["O", "2a", 0.3564, 0.1515, 0.1338], ["O", "2a", 0.4257, 0.0245, 0.4324], ["O", "2a", 0.503, 0.341, 0.706], ["N", "2a", 0.2233, 0.4854, 0.4062]], "relaxed_in": "r²SCAN+rVV10", "starting_structure": "a measured one from the Crystallography Open Database"}, "values": {"electron_mass_mₑ": "over 50", "electron_masses_by_direction_mₑ": {"along a": 30, "along b": "over 50", "normal to the ab plane": "over 50"}, "electron_density_of_states_mass_mₑ": 14, "effective_density_of_conduction_states_at_300_K_per_cm3": 1.3e+21, "conduction_bottom_at": "Γ", "distance_to_the_next_conduction_band_eV": 0.0, "hole_mass_mₑ": 47, "hole_masses_by_direction_mₑ": {"along b": 22, "along a": "over 50", "normal to the ab plane": "over 50"}, "hole_density_of_states_mass_mₑ": 16, "effective_density_of_valence_states_at_300_K_per_cm3": 1.5e+21, "valence_top_at": "zone-boundary point k = (0.5, 0, 0)", "distance_to_the_next_valence_band_eV": 0.0}, "ground_state": {"method": "r²SCAN+rVV10", "program": "dft", "energy_above_hull_meV_per_atom": 199, "magnetic_order": "none"}, "notes_on_the_results": {"notes": ["Electrons, whose edge lies at Γ: 29.6 mₑ along a, 65 along b and 120 normal to the ab plane, with a harmonic mean of 52. Their density-of-states mass, with all bands and valleys, is 14.2 mₑ. At the edge's own wavevector, the next band lies 0.04 eV higher. Among the states within 0.1 eV of the edge, that vertical distance falls to zero.", "Holes, whose edge lies at the zone-boundary point k = (0.5, 0, 0): 22.5 mₑ along b, 64 along a and 320 normal to the ab plane, with a harmonic mean of 47.4. Their density-of-states mass, with all bands and valleys, is 15.5 mₑ. At the edge's own wavevector, the next band lies 0.06 eV lower. Among the states within 0.1 eV of the edge, that vertical distance falls to zero.", "A check of the slopes at some points suggests that the interpolation makes the holes about 8% too light.", "The remaining notes are on the crystal's structure and ground state.", "Its volume ends 6% smaller than in the measured structure from which it began. The calculation leaves out thermal and zero-point expansion."], "on_the_method": {"known_error": "We have no test on crystals of molecules or on bands as narrow as its electrons' and holes', whose masses depend strongly on the functional, and whose real carriers often hop as small polarons."}}, "run_times": {"this_property": ["r²SCAN+rVV10 single point with band energies, 4 runs (78 atoms, 16 k-points): from 35 s (bands at 40 k-points) to 3.6 min (bands at 320 k-points) on 16 vCPUs, summing to 6.8 min.", "BoltzTraP2, band interpolation and Boltzmann transport (78 atoms, 4 bands, 32 irreducible k-points): 3 s on 4 vCPUs (AMD EPYC).", "Together these used 1.8 vCPU-hours."]}}